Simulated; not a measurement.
{"material": "amorphous Si₀.₇Ca₀.₃O₁.₇ on 4H-SiC", "family": "amorphous insulators on GaN and silicon carbide", "design": {"channel": "4H-SiC", "host": "Si", "guest": "Ca", "share": 0.3, "nitrogen": 0}, "what": "one periodic stack of amorphous Si₀.₇Ca₀.₃O₁.₇ and 4H-SiC(0001), with two interfaces", "formula": "Ca12C120H24O80Si148", "method": "Quenched from the melt with the learned potential PET-MAD, and partly relaxed in r²SCAN with the channel's inner planes held. The barriers use this stack's line-up, HSE06 edges for the channel, and dielectric-dependent PBE0 edges for the vibrating glass. The channel is two mirrored halves, whose backs are capped with hydrogen and face each other across a gap.", "check_against_measurements": {"summary": "Barriers for holes were compared with 18 photoemission values from three groups, mostly of simple oxides on GaN. A change of insulator within one group's values was 0.63 eV off, against 1.03 eV for predicting no change, but among the metal oxides alone it was hardly better than predicting no change. Barriers for electrons failed the same check (1.6 eV off, no better than no change), and oxynitrides, the interface's own dipole and the other properties are unchecked.", "properties": {"barrier for holes": {"bar": "missed, with an error in a change of 0.63 eV, where 0.5 was allowed and predicting no change gives 1.03", "least_change_taken_as_resolved": "0.65 eV"}}, "failed": {"barrier for electrons": "an error in a change of 1.63 eV, against a bar of 0.50 and 1.60 for predicting no change"}}, "known_limit": "Against 12 measured cases on GaN and SiC, ten of this method's conduction edges were within about 0.8 eV, as often high as low. MgO's was about 3 eV too low, and that of an oxide of Al and Ti 1.5 eV too high. So a change in the barrier for electrons between insulators was no better than predicting none.", "caveats": ["By our own rule, a cell is partly crystallised if its cations' strongest Bragg peak is over half a perfect crystal's. Glassy ones have 0.15 to 0.4 of it, and some lie between.", "The hybrid's gaps of these glasses can miss those of real films by about 2 eV either way. Silica's is 9.9 eV against a measured 8.9 (Afanas'ev and Stesmans, 2000), and MgO's barriers on GaN are 2.3 eV for holes and 0.1 for electrons, against a measured 1.2 and 2.8 (Supardan and colleagues, 2019)."], "against_photoemission": "This very pair wasn't compared. In the check's SiO₂ on 4H-SiC, the insulator's conduction edge over the channel's valence edge is 0.13 eV above one group's measured value, and the barrier for holes is 0.88 eV above one group's measured value. This design may miss by another amount.", "quench_ps": 13.8, "partly_crystallised": false, "strongest_bragg_peak_of_the_cations": 0.168, "barriers_ev": {"electrons": 2.706, "holes": 2.381}, "r2scan_gap_at_one_k_point_ev": 2.539, "largest_force_left_ev_angstrom": 0.053, "structure_from_learned_potential": {"lattice_angstrom": [[9.228, 5.328, 0.0], [-9.228, 5.328, 0.0], [0.0, 0.0, 48.223]], "sites_fractional": [["Si", 0.9999, 0.5013, 0.5667], ["Si", 0.1636, 0.8314, 0.5676], ["Si", 0.0049, 0.0114, 0.5679], ["Si", 0.1684, 0.34, 0.5679], ["Si", 0.3314, 0.6671, 0.5679], ["Si", 0.3334, 0.1698, 0.5706], ["Si", 0.5003, 0.501, 0.5695], ["Si", 0.665, 0.8347, 0.5682], ["Si", 0.5015, 0.0048, 0.5685], ["Si", 0.663, 0.3324, 0.5687], ["Si", 0.8335, 0.6777, 0.5685], ["Si", 0.8298, 0.1691, 0.568], ["C", 0.166, 0.6677, 0.5541], ["C", 0.3314, 0.0002, 0.5565], ["C", 0.1695, 0.1741, 0.5553], ["C", 0.3348, 0.5032, 0.5549], ["C", 0.4988, 0.8351, 0.5562], ["C", 0.4999, 0.3345, 0.5555], ["C", 0.6671, 0.6698, 0.5556], ["C", 0.8326, 0.0024, 0.5558], ["C", 0.666, 0.1695, 0.554], ["C", 0.8324, 0.5064, 0.5575], ["C", 0.0002, 0.8395, 0.5556], ["C", 0.9986, 0.3337, 0.5548], ["Si", 0.167, 0.6668, 0.5155], ["Si", 0.3333, 0.0004, 0.5167], ["Si", 0.1677, 0.1686, 0.5162], ["Si", 0.3335, 0.5001, 0.5161], ["Si", 0.4996, 0.8336, 0.5164], ["Si", 0.4995, 0.3329, 0.5166], ["Si", 0.667, 0.6669, 0.5161], ["Si", 0.8331, 0.0006, 0.5162], ["Si", 0.6662, 0.1671, 0.5157], ["Si", 0.8326, 0.5013, 0.5165], ["Si", 0.9996, 0.8343, 0.516], ["Si", 0.9998, 0.333, 0.5158], ["C", 0.1667, 0.5, 0.5031], ["C", 0.3333, 0.8333, 0.5031], ["C", 0.1667, 1.0, 0.5031], ["C", 0.3333, 0.3333, 0.5031], ["C", 0.5, 0.6667, 0.5031], ["C", 0.5, 0.1667, 0.5031], ["C", 0.6667, 0.5, 0.5031], ["C", 0.8333, 0.8333, 0.5031], ["C", 0.6667, 1.0, 0.5031], ["C", 0.8333, 0.3333, 0.5031], ["C", 0.0, 0.6667, 0.5031], ["C", 0.0, 0.1667, 0.5031], ["Si", 0.1667, 0.5, 0.4639], ["Si", 0.3333, 0.8333, 0.4639], ["Si", 0.1667, 1.0, 0.4639], ["Si", 0.3333, 0.3333, 0.4639], ["Si", 0.5, 0.6667, 0.4639], ["Si", 0.5, 0.1667, 0.4639], ["Si", 0.6667, 0.5, 0.4639], ["Si", 0.8333, 0.8333, 0.4639], ["Si", 0.6667, 1.0, 0.4639], ["Si", 0.8333, 0.3333, 0.4639], ["Si", 0.0, 0.6667, 0.4639], ["Si", 0.0, 0.1667, 0.4639], ["C", 0.1667, 0.6667, 0.4508], ["C", 0.3333, 0.0, 0.4508], ["C", 0.1667, 0.1667, 0.4508], ["C", 0.3333, 0.5, 0.4508], ["C", 0.5, 0.8333, 0.4508], ["C", 0.5, 0.3333, 0.4508], ["C", 0.6667, 0.6667, 0.4508], ["C", 0.8333, 0.0, 0.4508], ["C", 0.6667, 0.1667, 0.4508], ["C", 0.8333, 0.5, 0.4508], ["C", 0.0, 0.8333, 0.4508], ["C", 0.0, 0.3333, 0.4508], ["Si", 0.1667, 0.6667, 0.4116], ["Si", 0.3333, 0.0, 0.4116], ["Si", 0.1667, 0.1667, 0.4116], ["Si", 0.3333, 0.5, 0.4116], ["Si", 0.5, 0.8333, 0.4116], ["Si", 0.5, 0.3333, 0.4116], ["Si", 0.6667, 0.6667, 0.4116], ["Si", 0.8333, 0.0, 0.4116], ["Si", 0.6667, 0.1667, 0.4116], ["Si", 0.8333, 0.5, 0.4116], ["Si", 0.0, 0.8333, 0.4116], ["Si", 0.0, 0.3333, 0.4116], ["C", 1.0, 0.5, 0.3987], ["C", 0.1667, 0.8333, 0.3987], ["C", 0.0, 0.0, 0.3987], ["C", 0.1667, 0.3333, 0.3987], ["C", 0.3333, 0.6667, 0.3987], ["C", 0.3333, 0.1667, 0.3987], ["C", 0.5, 0.5, 0.3987], ["C", 0.6667, 0.8333, 0.3987], ["C", 0.5, 1.0, 0.3987], ["C", 0.6667, 0.3333, 0.3987], ["C", 0.8333, 0.6667, 0.3987], ["C", 0.8333, 0.1667, 0.3987], ["Si", 1.0, 0.5, 0.3594], ["Si", 0.1667, 0.8333, 0.3594], ["Si", 0.0, 0.0, 0.3594], ["Si", 0.1667, 0.3333, 0.3594], ["Si", 0.3333, 0.6667, 0.3594], ["Si", 0.3333, 0.1667, 0.3594], ["Si", 0.5, 0.5, 0.3594], ["Si", 0.6667, 0.8333, 0.3594], ["Si", 0.5, 1.0, 0.3594], ["Si", 0.6667, 0.3333, 0.3594], ["Si", 0.8333, 0.6667, 0.3594], ["Si", 0.8333, 0.1667, 0.3594], ["C", 0.1667, 0.6667, 0.3464], ["C", 0.3333, 0.0, 0.3464], ["C", 0.1667, 0.1667, 0.3464], ["C", 0.3333, 0.5, 0.3464], ["C", 0.5, 0.8333, 0.3464], ["C", 0.5, 0.3333, 0.3464], ["C", 0.6667, 0.6667, 0.3464], ["C", 0.8333, 0.0, 0.3464], ["C", 0.6667, 0.1667, 0.3464], ["C", 0.8333, 0.5, 0.3464], ["C", 0.0, 0.8333, 0.3464], ["C", 0.0, 0.3333, 0.3464], ["H", 0.1667, 0.6667, 0.3242], ["H", 0.3333, 0.0, 0.3242], ["H", 0.1667, 0.1667, 0.3242], ["H", 0.3333, 0.5, 0.3242], ["H", 0.5, 0.8333, 0.3242], ["H", 0.5, 0.3333, 0.3242], ["H", 0.6667, 0.6667, 0.3242], ["H", 0.8333, 0.0, 0.3242], ["H", 0.6667, 0.1667, 0.3242], ["H", 0.8333, 0.5, 0.3242], ["H", 0.0, 0.8333, 0.3242], ["H", 0.0, 0.3333, 0.3242], ["Si", 0.9924, 0.4925, 0.001], ["Si", 0.171, 0.8281, 0.9987], ["Si", 0.0023, 0.0014, 0.0012], ["Si", 0.1617, 0.3366, 0.9975], ["Si", 0.3394, 0.6711, 0.0003], ["Si", 0.3312, 0.1714, 0.9996], ["Si", 0.503, 0.5004, 0.0003], ["Si", 0.6686, 0.8335, 0.0012], ["Si", 0.4999, 0.0051, 0.9982], ["Si", 0.6659, 0.338, 0.0017], ["Si", 0.8338, 0.6673, 0.0014], ["Si", 0.8323, 0.1597, 0.0008], ["C", 0.1657, 0.6616, 0.0123], ["C", 0.3311, 0.9995, 0.0121], ["C", 0.1644, 0.1715, 0.0125], ["C", 0.3334, 0.4997, 0.0111], ["C", 0.5029, 0.8381, 0.0128], ["C", 0.4992, 0.334, 0.014], ["C", 0.667, 0.6674, 0.0139], ["C", 0.8344, 0.9979, 0.0145], ["C", 0.6688, 0.1693, 0.012], ["C", 0.8335, 0.5015, 0.0144], ["C", 0.005, 0.8334, 0.0117], ["C", 0.9969, 0.3293, 0.0131], ["Si", 0.1666, 0.6661, 0.0521], ["Si", 0.3327, 0.9996, 0.0516], ["Si", 0.1662, 0.1683, 0.0519], ["Si", 0.333, 0.4993, 0.0516], ["Si", 0.5005, 0.8345, 0.0521], ["Si", 0.4997, 0.3334, 0.0526], ["Si", 0.6665, 0.6667, 0.0527], ["Si", 0.8336, 0.9999, 0.053], ["Si", 0.6668, 0.1669, 0.052], ["Si", 0.8333, 0.5002, 0.053], ["Si", 0.0016, 0.8336, 0.052], ["Si", 0.9996, 0.3321, 0.0523], ["C", 0.1667, 0.5, 0.0652], ["C", 0.3333, 0.8333, 0.0652], ["C", 0.1667, 1.0, 0.0652], ["C", 0.3333, 0.3333, 0.0652], ["C", 0.5, 0.6667, 0.0652], ["C", 0.5, 0.1667, 0.0652], ["C", 0.6667, 0.5, 0.0652], ["C", 0.8333, 0.8333, 0.0652], ["C", 0.6667, 1.0, 0.0652], ["C", 0.8333, 0.3333, 0.0652], ["C", 0.0, 0.6667, 0.0652], ["C", 0.0, 0.1667, 0.0652], ["Si", 0.1667, 0.5, 0.1044], ["Si", 0.3333, 0.8333, 0.1044], ["Si", 0.1667, 1.0, 0.1044], ["Si", 0.3333, 0.3333, 0.1044], ["Si", 0.5, 0.6667, 0.1044], ["Si", 0.5, 0.1667, 0.1044], ["Si", 0.6667, 0.5, 0.1044], ["Si", 0.8333, 0.8333, 0.1044], ["Si", 0.6667, 1.0, 0.1044], ["Si", 0.8333, 0.3333, 0.1044], ["Si", 0.0, 0.6667, 0.1044], ["Si", 0.0, 0.1667, 0.1044], ["C", 0.1667, 0.6667, 0.1175], ["C", 0.3333, 0.0, 0.1175], ["C", 0.1667, 0.1667, 0.1175], ["C", 0.3333, 0.5, 0.1175], ["C", 0.5, 0.8333, 0.1175], ["C", 0.5, 0.3333, 0.1175], ["C", 0.6667, 0.6667, 0.1175], ["C", 0.8333, 0.0, 0.1175], ["C", 0.6667, 0.1667, 0.1175], ["C", 0.8333, 0.5, 0.1175], ["C", 0.0, 0.8333, 0.1175], ["C", 0.0, 0.3333, 0.1175], ["Si", 0.1667, 0.6667, 0.1567], ["Si", 0.3333, 0.0, 0.1567], ["Si", 0.1667, 0.1667, 0.1567], ["Si", 0.3333, 0.5, 0.1567], ["Si", 0.5, 0.8333, 0.1567], ["Si", 0.5, 0.3333, 0.1567], ["Si", 0.6667, 0.6667, 0.1567], ["Si", 0.8333, 0.0, 0.1567], ["Si", 0.6667, 0.1667, 0.1567], ["Si", 0.8333, 0.5, 0.1567], ["Si", 0.0, 0.8333, 0.1567], ["Si", 0.0, 0.3333, 0.1567], ["C", 1.0, 0.5, 0.1696], ["C", 0.1667, 0.8333, 0.1696], ["C", 0.0, 0.0, 0.1696], ["C", 0.1667, 0.3333, 0.1696], ["C", 0.3333, 0.6667, 0.1696], ["C", 0.3333, 0.1667, 0.1696], ["C", 0.5, 0.5, 0.1696], ["C", 0.6667, 0.8333, 0.1696], ["C", 0.5, 1.0, 0.1696], ["C", 0.6667, 0.3333, 0.1696], ["C", 0.8333, 0.6667, 0.1696], ["C", 0.8333, 0.1667, 0.1696], ["Si", 1.0, 0.5, 0.2089], ["Si", 0.1667, 0.8333, 0.2089], ["Si", 0.0, 0.0, 0.2089], ["Si", 0.1667, 0.3333, 0.2089], ["Si", 0.3333, 0.6667, 0.2089], ["Si", 0.3333, 0.1667, 0.2089], ["Si", 0.5, 0.5, 0.2089], ["Si", 0.6667, 0.8333, 0.2089], ["Si", 0.5, 1.0, 0.2089], ["Si", 0.6667, 0.3333, 0.2089], ["Si", 0.8333, 0.6667, 0.2089], ["Si", 0.8333, 0.1667, 0.2089], ["C", 0.1667, 0.6667, 0.2219], ["C", 0.3333, 0.0, 0.2219], ["C", 0.1667, 0.1667, 0.2219], ["C", 0.3333, 0.5, 0.2219], ["C", 0.5, 0.8333, 0.2219], ["C", 0.5, 0.3333, 0.2219], ["C", 0.6667, 0.6667, 0.2219], ["C", 0.8333, 0.0, 0.2219], ["C", 0.6667, 0.1667, 0.2219], ["C", 0.8333, 0.5, 0.2219], ["C", 0.0, 0.8333, 0.2219], ["C", 0.0, 0.3333, 0.2219], ["H", 0.1667, 0.6667, 0.2441], ["H", 0.3333, 0.0, 0.2441], ["H", 0.1667, 0.1667, 0.2441], ["H", 0.3333, 0.5, 0.2441], ["H", 0.5, 0.8333, 0.2441], ["H", 0.5, 0.3333, 0.2441], ["H", 0.6667, 0.6667, 0.2441], ["H", 0.8333, 0.0, 0.2441], ["H", 0.6667, 0.1667, 0.2441], ["H", 0.8333, 0.5, 0.2441], ["H", 0.0, 0.8333, 0.2441], ["H", 0.0, 0.3333, 0.2441], ["O", 0.812, 0.1695, 0.6019], ["O", 0.6739, 0.3462, 0.7695], ["O", 0.6987, 0.4818, 0.7231], ["Si", 0.1597, 0.5098, 0.6142], ["O", 0.7896, 0.857, 0.8683], ["O", 0.3563, 0.7352, 0.8716], ["Si", 0.7427, 0.7874, 0.6264], ["Si", 0.6769, 0.5139, 0.9535], ["O", 0.19, 0.9183, 0.7027], ["Si", 0.5469, 0.619, 0.6778], ["Si", 0.0138, 0.7616, 0.6246], ["O", 0.8201, 0.6509, 0.9677], ["Ca", 0.0754, 0.421, 0.8224], ["Ca", 0.2493, 0.2271, 0.6943], ["O", 0.1386, 0.3564, 0.9632], ["O", 0.2207, 0.2531, 0.7433], ["O", 0.8488, 0.9695, 0.9211], ["Si", 0.2631, 0.7299, 0.9446], ["Si", 0.9639, 0.1302, 0.7878], ["Si", 0.0801, 0.5543, 0.7561], ["O", 0.4468, 0.4458, 0.6752], ["O", 0.9181, 0.4715, 0.7441], ["O", 0.5715, 0.2245, 0.8173], ["Ca", 0.6798, 0.2008, 0.9392], ["O", 0.9393, 0.3174, 0.9204], ["Si", 0.0849, 0.7525, 0.7129], ["O", 0.4709, 0.0238, 0.8757], ["O", 0.6452, 0.8822, 0.7767], ["O", 0.6638, 0.8241, 0.6022], ["O", 0.3481, 0.8459, 0.9196], ["O", 0.9677, 0.625, 0.6437], ["Si", 0.8844, 0.2882, 0.886], ["O", 0.1429, 0.5144, 0.6472], ["Ca", 0.8641, 0.1682, 0.6734], ["O", 0.8816, 0.17, 0.8104], ["O", 0.8508, 0.7258, 0.6078], ["O", 0.3531, 0.691, 0.9664], ["O", 0.4045, 0.9184, 0.6665], ["O", 0.9852, 0.9978, 0.967], ["O", 0.6054, 0.5865, 0.855], ["O", 0.9507, 0.195, 0.7571], ["O", 0.5259, 0.0237, 0.6021], ["O", 0.0681, 0.9038, 0.6432], ["O", 0.6707, 0.3656, 0.9676], ["O", 0.1457, 0.718, 0.7415], ["Si", 0.0894, 0.2937, 0.7366], ["Si", 0.758, 0.6557, 0.7261], ["Ca", 0.6457, 0.0248, 0.74], ["O", 0.0518, 0.2514, 0.7051], ["O", 0.4906, 0.19, 0.9168], ["O", 0.3053, 0.6494, 0.6019], ["Si", 0.7473, 0.3765, 0.7394], ["O", 0.4999, 0.0211, 0.9651], ["Ca", 0.35, 0.3454, 0.6304], ["O", 0.3229, 0.1876, 0.9673], ["O", 0.0149, 0.4976, 0.6004], ["O", 0.7449, 0.7085, 0.7571], ["O", 0.7413, 0.7462, 0.8123], ["O", 0.1016, 0.6513, 0.69], ["O", 0.672, 0.9703, 0.6923], ["O", 0.5071, 0.5083, 0.6022], ["Si", 0.3586, 0.986, 0.693], ["Si", 0.4443, 0.8752, 0.8904], ["O", 0.1702, 0.3678, 0.6028], ["O", 0.8509, 0.9393, 0.6425], ["Si", 0.0533, 0.4211, 0.9442], ["O", 0.1856, 0.8075, 0.9634], ["O", 0.1412, 0.2121, 0.7943], ["O", 0.5314, 0.51, 0.9666], ["O", 0.1325, 0.7982, 0.6009], ["Ca", 0.6489, 0.3176, 0.6795], ["O", 0.6747, 0.1712, 0.6482], ["Si", 0.3881, 0.7192, 0.8378], ["O", 0.4873, 0.2891, 0.8683], ["Si", 0.2398, 0.1758, 0.772], ["O", 0.3656, 0.8312, 0.8196], ["O", 0.9898, 0.4035, 0.8652], ["O", 0.1981, 0.0139, 0.7691], ["Si", 0.0227, 0.5401, 0.6647], ["O", 0.6494, 0.6723, 0.6496], ["O", 0.6035, 0.9023, 0.8999], ["Ca", 0.2622, 0.8568, 0.7816], ["O", 0.6927, 0.8476, 0.9671], ["O", 0.8295, 0.1287, 0.9659], ["O", 0.8513, 0.1232, 0.8797], ["O", 0.9266, 0.7358, 0.7165], ["O", 0.6667, 0.3113, 0.6024], ["Si", 0.5346, 0.2147, 0.785], ["O", 0.5716, 0.8111, 0.8393], ["Si", 0.8377, 0.9833, 0.9539], ["Si", 0.6814, 0.7477, 0.8434], ["O", 0.5006, 0.0597, 0.7731], ["O", 0.4307, 0.9125, 0.7146], ["O", 0.3186, 0.5515, 0.8313], ["O", 0.4563, 0.705, 0.6798], ["O", 0.8899, 0.3949, 0.6748], ["Si", 0.0267, 0.0274, 0.6348], ["O", 0.4102, 0.2693, 0.783], ["O", 0.1563, 0.4645, 0.7443], ["O", 0.1597, 0.5763, 0.9295], ["O", 0.7183, 0.2626, 0.8892], ["O", 0.7001, 0.2383, 0.7205], ["Si", 0.5406, 0.1957, 0.8852], ["O", 0.9169, 0.9623, 0.7823], ["O", 0.6834, 0.5167, 0.9214], ["O", 0.0165, 0.0297, 0.6013], ["O", 0.3273, 0.1728, 0.6033], ["O", 0.9677, 0.4641, 0.9673], ["O", 0.1175, 0.1716, 0.6519], ["Ca", 0.5135, 0.4747, 0.8938], ["Si", 0.5035, 0.8729, 0.6862], ["Si", 0.7546, 0.8227, 0.7814], ["O", 0.1027, 0.5853, 0.7882], ["Ca", 0.3024, 0.0332, 0.9384], ["O", 0.4161, 0.1545, 0.6903], ["Si", 0.6667, 0.1672, 0.6158], ["Ca", 0.6141, 0.0212, 0.8131], ["O", 0.6575, 0.6792, 0.7043], ["Si", 0.7726, 0.9597, 0.8909], ["Ca", 0.4993, 0.3888, 0.8271]]}, "structure_after_r2scan": {"lattice_angstrom": [[9.228, 5.328, 0.0], [-9.228, 5.328, 0.0], [0.0, 0.0, 48.223]], "sites_fractional": [["Si", 0.001, 0.4991, 0.5668], ["Si", 0.1638, 0.829, 0.5675], ["Si", 0.0052, 0.0086, 0.5679], ["Si", 0.1688, 0.3374, 0.5676], ["Si", 0.3319, 0.665, 0.5678], ["Si", 0.3339, 0.1678, 0.5703], ["Si", 0.5011, 0.4993, 0.5693], ["Si", 0.6666, 0.8327, 0.5685], ["Si", 0.5015, 0.0022, 0.5684], ["Si", 0.6634, 0.3296, 0.569], ["Si", 0.8341, 0.6743, 0.568], ["Si", 0.8303, 0.1667, 0.5679], ["C", 0.1665, 0.6661, 0.554], ["C", 0.3315, 0.998, 0.5565], ["C", 0.1695, 0.1715, 0.5552], ["C", 0.3354, 0.5014, 0.5548], ["C", 0.4999, 0.8331, 0.5564], ["C", 0.5008, 0.3329, 0.5556], ["C", 0.668, 0.6681, 0.5555], ["C", 0.8334, 0.0005, 0.5559], ["C", 0.6664, 0.1674, 0.554], ["C", 0.8329, 0.5035, 0.5576], ["C", 0.0005, 0.8373, 0.5556], ["C", 0.9987, 0.3316, 0.5548], ["Si", 0.1671, 0.6666, 0.5156], ["Si", 0.3332, 0.9999, 0.5168], ["Si", 0.1677, 0.1682, 0.5162], ["Si", 0.3337, 0.4998, 0.5161], ["Si", 0.4998, 0.8331, 0.5165], ["Si", 0.4997, 0.3326, 0.5167], ["Si", 0.6671, 0.6666, 0.5162], ["Si", 0.8332, 0.0002, 0.5164], ["Si", 0.6661, 0.1667, 0.5158], ["Si", 0.8326, 0.5008, 0.5166], ["Si", 0.9997, 0.834, 0.516], ["Si", 0.9998, 0.3325, 0.5159], ["C", 0.1667, 0.5, 0.5031], ["C", 0.3333, 0.8333, 0.5031], ["C", 0.1667, 1.0, 0.5031], ["C", 0.3333, 0.3333, 0.5031], ["C", 0.5, 0.6667, 0.5031], ["C", 0.5, 0.1667, 0.5031], ["C", 0.6667, 0.5, 0.5031], ["C", 0.8333, 0.8333, 0.5031], ["C", 0.6667, 1.0, 0.5031], ["C", 0.8333, 0.3333, 0.5031], ["C", 0.0, 0.6667, 0.5031], ["C", 0.0, 0.1667, 0.5031], ["Si", 0.1667, 0.5, 0.4639], ["Si", 0.3333, 0.8333, 0.4639], ["Si", 0.1667, 1.0, 0.4639], ["Si", 0.3333, 0.3333, 0.4639], ["Si", 0.5, 0.6667, 0.4639], ["Si", 0.5, 0.1667, 0.4639], ["Si", 0.6667, 0.5, 0.4639], ["Si", 0.8333, 0.8333, 0.4639], ["Si", 0.6667, 1.0, 0.4639], ["Si", 0.8333, 0.3333, 0.4639], ["Si", 0.0, 0.6667, 0.4639], ["Si", 0.0, 0.1667, 0.4639], ["C", 0.1667, 0.6667, 0.4508], ["C", 0.3333, 0.0, 0.4508], ["C", 0.1667, 0.1667, 0.4508], ["C", 0.3333, 0.5, 0.4508], ["C", 0.5, 0.8333, 0.4508], ["C", 0.5, 0.3333, 0.4508], ["C", 0.6667, 0.6667, 0.4508], ["C", 0.8333, 0.0, 0.4508], ["C", 0.6667, 0.1667, 0.4508], ["C", 0.8333, 0.5, 0.4508], ["C", 0.0, 0.8333, 0.4508], ["C", 0.0, 0.3333, 0.4508], ["Si", 0.1667, 0.6667, 0.4116], ["Si", 0.3333, 0.0, 0.4116], ["Si", 0.1667, 0.1667, 0.4116], ["Si", 0.3333, 0.5, 0.4116], ["Si", 0.5, 0.8333, 0.4116], ["Si", 0.5, 0.3333, 0.4116], ["Si", 0.6667, 0.6667, 0.4116], ["Si", 0.8333, 0.0, 0.4116], ["Si", 0.6667, 0.1667, 0.4116], ["Si", 0.8333, 0.5, 0.4116], ["Si", 0.0, 0.8333, 0.4116], ["Si", 0.0, 0.3333, 0.4116], ["C", 1.0, 0.5, 0.3987], ["C", 0.1667, 0.8333, 0.3987], ["C", 0.0, 0.0, 0.3987], ["C", 0.1667, 0.3333, 0.3987], ["C", 0.3333, 0.6667, 0.3987], ["C", 0.3333, 0.1667, 0.3987], ["C", 0.5, 0.5, 0.3987], ["C", 0.6667, 0.8333, 0.3987], ["C", 0.5, 1.0, 0.3987], ["C", 0.6667, 0.3333, 0.3987], ["C", 0.8333, 0.6667, 0.3987], ["C", 0.8333, 0.1667, 0.3987], ["Si", 1.0, 0.5, 0.3594], ["Si", 0.1667, 0.8333, 0.3594], ["Si", 0.0, 0.0, 0.3594], ["Si", 0.1667, 0.3333, 0.3594], ["Si", 0.3333, 0.6667, 0.3594], ["Si", 0.3333, 0.1667, 0.3594], ["Si", 0.5, 0.5, 0.3594], ["Si", 0.6667, 0.8333, 0.3594], ["Si", 0.5, 1.0, 0.3594], ["Si", 0.6667, 0.3333, 0.3594], ["Si", 0.8333, 0.6667, 0.3594], ["Si", 0.8333, 0.1667, 0.3594], ["C", 0.1667, 0.6667, 0.3464], ["C", 0.3333, 0.0, 0.3464], ["C", 0.1667, 0.1667, 0.3464], ["C", 0.3333, 0.5, 0.3464], ["C", 0.5, 0.8333, 0.3464], ["C", 0.5, 0.3333, 0.3464], ["C", 0.6667, 0.6667, 0.3464], ["C", 0.8333, 0.0, 0.3464], ["C", 0.6667, 0.1667, 0.3464], ["C", 0.8333, 0.5, 0.3464], ["C", 0.0, 0.8333, 0.3464], ["C", 0.0, 0.3333, 0.3464], ["H", 0.1667, 0.6667, 0.3242], ["H", 0.3333, 0.0, 0.3242], ["H", 0.1667, 0.1667, 0.3242], ["H", 0.3333, 0.5, 0.3242], ["H", 0.5, 0.8333, 0.3242], ["H", 0.5, 0.3333, 0.3242], ["H", 0.6667, 0.6667, 0.3242], ["H", 0.8333, 0.0, 0.3242], ["H", 0.6667, 0.1667, 0.3242], ["H", 0.8333, 0.5, 0.3242], ["H", 0.0, 0.8333, 0.3242], ["H", 0.0, 0.3333, 0.3242], ["Si", 0.9911, 0.4907, 0.0009], ["Si", 0.1693, 0.826, 0.9987], ["Si", 0.0011, 0.0, 0.001], ["Si", 0.1611, 0.3349, 0.9976], ["Si", 0.338, 0.6691, 0.0003], ["Si", 0.3301, 0.1698, 0.9993], ["Si", 0.502, 0.4991, 0.0001], ["Si", 0.6671, 0.8318, 0.0012], ["Si", 0.499, 0.004, 0.998], ["Si", 0.6649, 0.3369, 0.0016], ["Si", 0.8324, 0.6658, 0.001], ["Si", 0.8312, 0.1585, 0.0007], ["C", 0.1645, 0.6598, 0.0123], ["C", 0.3301, 0.998, 0.0119], ["C", 0.1636, 0.1698, 0.0124], ["C", 0.3327, 0.4984, 0.0111], ["C", 0.5016, 0.8366, 0.0127], ["C", 0.4979, 0.3324, 0.0139], ["C", 0.6661, 0.6662, 0.0139], ["C", 0.8333, 0.9967, 0.0145], ["C", 0.6679, 0.1682, 0.012], ["C", 0.8329, 0.5006, 0.0143], ["C", 0.0037, 0.8321, 0.0115], ["C", 0.9962, 0.328, 0.0131], ["Si", 0.1662, 0.6656, 0.052], ["Si", 0.3325, 0.9993, 0.0515], ["Si", 0.1659, 0.1679, 0.0518], ["Si", 0.333, 0.499, 0.0515], ["Si", 0.5004, 0.8343, 0.052], ["Si", 0.4994, 0.3331, 0.0524], ["Si", 0.6663, 0.6664, 0.0526], ["Si", 0.8334, 0.9997, 0.0529], ["Si", 0.6668, 0.1668, 0.0519], ["Si", 0.8332, 0.5, 0.0528], ["Si", 0.0013, 0.8332, 0.0518], ["Si", 0.9994, 0.3317, 0.0522], ["C", 0.1667, 0.5, 0.0652], ["C", 0.3333, 0.8333, 0.0652], ["C", 0.1667, 1.0, 0.0652], ["C", 0.3333, 0.3333, 0.0652], ["C", 0.5, 0.6667, 0.0652], ["C", 0.5, 0.1667, 0.0652], ["C", 0.6667, 0.5, 0.0652], ["C", 0.8333, 0.8333, 0.0652], ["C", 0.6667, 1.0, 0.0652], ["C", 0.8333, 0.3333, 0.0652], ["C", 0.0, 0.6667, 0.0652], ["C", 0.0, 0.1667, 0.0652], ["Si", 0.1667, 0.5, 0.1044], ["Si", 0.3333, 0.8333, 0.1044], ["Si", 0.1667, 1.0, 0.1044], ["Si", 0.3333, 0.3333, 0.1044], ["Si", 0.5, 0.6667, 0.1044], ["Si", 0.5, 0.1667, 0.1044], ["Si", 0.6667, 0.5, 0.1044], ["Si", 0.8333, 0.8333, 0.1044], ["Si", 0.6667, 1.0, 0.1044], ["Si", 0.8333, 0.3333, 0.1044], ["Si", 0.0, 0.6667, 0.1044], ["Si", 0.0, 0.1667, 0.1044], ["C", 0.1667, 0.6667, 0.1175], ["C", 0.3333, 0.0, 0.1175], ["C", 0.1667, 0.1667, 0.1175], ["C", 0.3333, 0.5, 0.1175], ["C", 0.5, 0.8333, 0.1175], ["C", 0.5, 0.3333, 0.1175], ["C", 0.6667, 0.6667, 0.1175], ["C", 0.8333, 0.0, 0.1175], ["C", 0.6667, 0.1667, 0.1175], ["C", 0.8333, 0.5, 0.1175], ["C", 0.0, 0.8333, 0.1175], ["C", 0.0, 0.3333, 0.1175], ["Si", 0.1667, 0.6667, 0.1567], ["Si", 0.3333, 0.0, 0.1567], ["Si", 0.1667, 0.1667, 0.1567], ["Si", 0.3333, 0.5, 0.1567], ["Si", 0.5, 0.8333, 0.1567], ["Si", 0.5, 0.3333, 0.1567], ["Si", 0.6667, 0.6667, 0.1567], ["Si", 0.8333, 0.0, 0.1567], ["Si", 0.6667, 0.1667, 0.1567], ["Si", 0.8333, 0.5, 0.1567], ["Si", 0.0, 0.8333, 0.1567], ["Si", 0.0, 0.3333, 0.1567], ["C", 1.0, 0.5, 0.1696], ["C", 0.1667, 0.8333, 0.1696], ["C", 0.0, 0.0, 0.1696], ["C", 0.1667, 0.3333, 0.1696], ["C", 0.3333, 0.6667, 0.1696], ["C", 0.3333, 0.1667, 0.1696], ["C", 0.5, 0.5, 0.1696], ["C", 0.6667, 0.8333, 0.1696], ["C", 0.5, 1.0, 0.1696], ["C", 0.6667, 0.3333, 0.1696], ["C", 0.8333, 0.6667, 0.1696], ["C", 0.8333, 0.1667, 0.1696], ["Si", 1.0, 0.5, 0.2089], ["Si", 0.1667, 0.8333, 0.2089], ["Si", 0.0, 0.0, 0.2089], ["Si", 0.1667, 0.3333, 0.2089], ["Si", 0.3333, 0.6667, 0.2089], ["Si", 0.3333, 0.1667, 0.2089], ["Si", 0.5, 0.5, 0.2089], ["Si", 0.6667, 0.8333, 0.2089], ["Si", 0.5, 1.0, 0.2089], ["Si", 0.6667, 0.3333, 0.2089], ["Si", 0.8333, 0.6667, 0.2089], ["Si", 0.8333, 0.1667, 0.2089], ["C", 0.1667, 0.6667, 0.2219], ["C", 0.3333, 0.0, 0.2219], ["C", 0.1667, 0.1667, 0.2219], ["C", 0.3333, 0.5, 0.2219], ["C", 0.5, 0.8333, 0.2219], ["C", 0.5, 0.3333, 0.2219], ["C", 0.6667, 0.6667, 0.2219], ["C", 0.8333, 0.0, 0.2219], ["C", 0.6667, 0.1667, 0.2219], ["C", 0.8333, 0.5, 0.2219], ["C", 0.0, 0.8333, 0.2219], ["C", 0.0, 0.3333, 0.2219], ["H", 0.1667, 0.6667, 0.2441], ["H", 0.3333, 0.0, 0.2441], ["H", 0.1667, 0.1667, 0.2441], ["H", 0.3333, 0.5, 0.2441], ["H", 0.5, 0.8333, 0.2441], ["H", 0.5, 0.3333, 0.2441], ["H", 0.6667, 0.6667, 0.2441], ["H", 0.8333, 0.0, 0.2441], ["H", 0.6667, 0.1667, 0.2441], ["H", 0.8333, 0.5, 0.2441], ["H", 0.0, 0.8333, 0.2441], ["H", 0.0, 0.3333, 0.2441], ["O", 0.8117, 0.1655, 0.6017], ["O", 0.6639, 0.3251, 0.7696], ["O", 0.7024, 0.4629, 0.7235], ["Si", 0.1621, 0.5049, 0.614], ["O", 0.7896, 0.8453, 0.8688], ["O", 0.3493, 0.7208, 0.8726], ["Si", 0.7471, 0.7837, 0.6267], ["Si", 0.6749, 0.512, 0.9532], ["O", 0.1951, 0.8953, 0.7049], ["Si", 0.5582, 0.6074, 0.6787], ["Si", 0.0164, 0.7556, 0.625], ["O", 0.8179, 0.6492, 0.9673], ["Ca", 0.0767, 0.397, 0.8234], ["Ca", 0.2559, 0.2144, 0.6943], ["O", 0.1373, 0.3524, 0.9632], ["O", 0.2189, 0.2238, 0.7444], ["O", 0.8438, 0.9624, 0.9214], ["Si", 0.2591, 0.7234, 0.9448], ["Si", 0.9595, 0.0983, 0.7894], ["Si", 0.0789, 0.526, 0.758], ["O", 0.4622, 0.4336, 0.6755], ["O", 0.9151, 0.4496, 0.7472], ["O", 0.5837, 0.2053, 0.8175], ["Ca", 0.6782, 0.2026, 0.9391], ["O", 0.9377, 0.3093, 0.9205], ["Si", 0.0905, 0.7296, 0.7148], ["O", 0.4675, 0.0094, 0.8755], ["O", 0.6459, 0.8584, 0.7781], ["O", 0.6689, 0.8215, 0.6025], ["O", 0.3469, 0.8388, 0.92], ["O", 0.9759, 0.6214, 0.6445], ["Si", 0.8824, 0.276, 0.8863], ["O", 0.1469, 0.5065, 0.6471], ["Ca", 0.8651, 0.1527, 0.6733], ["O", 0.8796, 0.1482, 0.8107], ["O", 0.8534, 0.7212, 0.6088], ["O", 0.3506, 0.6863, 0.9664], ["O", 0.4073, 0.8986, 0.6683], ["O", 0.9825, 0.9962, 0.9669], ["O", 0.5998, 0.5684, 0.8589], ["O", 0.9429, 0.1488, 0.7573], ["O", 0.5254, 0.0197, 0.6018], ["O", 0.0729, 0.8992, 0.6433], ["O", 0.6686, 0.3638, 0.9676], ["O", 0.1516, 0.6882, 0.7425], ["Si", 0.0834, 0.2578, 0.7379], ["Si", 0.7639, 0.6365, 0.7276], ["Ca", 0.6559, 0.0069, 0.741], ["O", 0.0501, 0.2237, 0.7059], ["O", 0.4859, 0.1863, 0.9151], ["O", 0.306, 0.6456, 0.6018], ["Si", 0.7465, 0.3558, 0.7404], ["O", 0.4994, 0.0214, 0.9649], ["Ca", 0.3558, 0.3424, 0.6302], ["O", 0.321, 0.1831, 0.9669], ["O", 0.0175, 0.494, 0.6005], ["O", 0.7438, 0.6838, 0.7586], ["O", 0.7213, 0.7052, 0.8141], ["O", 0.1017, 0.6294, 0.6912], ["O", 0.677, 0.9539, 0.6927], ["O", 0.5082, 0.506, 0.602], ["Si", 0.3632, 0.967, 0.6951], ["Si", 0.4405, 0.8623, 0.8908], ["O", 0.1718, 0.363, 0.6024], ["O", 0.8567, 0.9361, 0.6428], ["Si", 0.0499, 0.415, 0.9444], ["O", 0.1828, 0.8024, 0.9633], ["O", 0.1365, 0.1835, 0.7951], ["O", 0.5298, 0.5081, 0.9664], ["O", 0.1321, 0.7934, 0.6008], ["Ca", 0.6488, 0.3009, 0.6803], ["O", 0.6717, 0.1586, 0.6482], ["Si", 0.3838, 0.7018, 0.8393], ["O", 0.4918, 0.2744, 0.8657], ["Si", 0.2378, 0.1482, 0.7736], ["O", 0.3658, 0.8151, 0.8206], ["O", 0.987, 0.3905, 0.8654], ["O", 0.1957, 0.9863, 0.7702], ["Si", 0.0246, 0.5279, 0.6646], ["O", 0.6543, 0.6692, 0.65], ["O", 0.6, 0.8895, 0.8996], ["Ca", 0.2634, 0.8313, 0.7823], ["O", 0.6898, 0.845, 0.9672], ["O", 0.8263, 0.1264, 0.9658], ["O", 0.8504, 0.1116, 0.8795], ["O", 0.9344, 0.716, 0.7197], ["O", 0.6665, 0.3062, 0.6027], ["Si", 0.5332, 0.1895, 0.7859], ["O", 0.5673, 0.7912, 0.8409], ["Si", 0.8344, 0.9806, 0.9541], ["Si", 0.6742, 0.7256, 0.8459], ["O", 0.5027, 0.0365, 0.7738], ["O", 0.4384, 0.8958, 0.7164], ["O", 0.3146, 0.5349, 0.8327], ["O", 0.4609, 0.6858, 0.6824], ["O", 0.8907, 0.3804, 0.6735], ["Si", 0.0325, 0.023, 0.6348], ["O", 0.4062, 0.2403, 0.7854], ["O", 0.1446, 0.426, 0.7468], ["O", 0.1557, 0.5702, 0.9296], ["O", 0.7154, 0.2478, 0.8895], ["O", 0.7049, 0.2196, 0.7214], ["Si", 0.5388, 0.1814, 0.884], ["O", 0.912, 0.9283, 0.7877], ["O", 0.6795, 0.5079, 0.9212], ["O", 0.0191, 0.025, 0.6013], ["O", 0.3285, 0.1698, 0.603], ["O", 0.9642, 0.4587, 0.9672], ["O", 0.1254, 0.1674, 0.6517], ["Ca", 0.4953, 0.4362, 0.8953], ["Si", 0.5077, 0.8546, 0.6878], ["Si", 0.7488, 0.7923, 0.7838], ["O", 0.1052, 0.5612, 0.7899], ["Ca", 0.3065, 0.0278, 0.9389], ["O", 0.418, 0.1351, 0.6922], ["Si", 0.6661, 0.1611, 0.6158], ["Ca", 0.6151, 0.0002, 0.814], ["O", 0.6729, 0.6668, 0.7045], ["Si", 0.7692, 0.9482, 0.891], ["Ca", 0.541, 0.3928, 0.8261]]}, "definitions": "The barrier for holes is the channel's valence edge less the insulator's, and that for electrons is the insulator's conduction edge less the channel's. By our own rule, the glass's valence edge passes over one filled level for every 20 anions, which in oxides usually puts it 0.2 to 0.7 eV under the highest, and with nitrogen can put it further. Its conduction edge passes over up to as many empty levels that are spread over fewer than ten atoms.", "run_times": ["r²SCAN and HSE06 on the channel's crystal (8 atoms): 8 s on 16 vCPUs (Intel Xeon).", "melt, quench and vibrations of the glass with PET-MAD, 6 runs (116 atoms): 2,373 to 3,043 s each on 4 vCPUs (AMD EPYC).", "r²SCAN relaxation of the glass in the DFT code, 6 runs (116 atoms): 282 to 1,093 s each on 16 vCPUs (AMD EPYC, Intel Xeon).", "levels of the glass in the DFT code, once with HSE06 and twice with dielectric-dependent PBE0, 6 runs (116 atoms): 269 to 482 s each on 16 vCPUs (AMD EPYC, Intel Xeon).", "melt and quench of the insulator on the channel with PET-MAD, 10 runs (288 atoms): 1,210 to 2,579 s each on 16 vCPUs (AMD EPYC).", "r²SCAN relaxation of the stack in the DFT code, 10 runs (384 atoms): 180 to 363 s each on 16 vCPUs (AMD EPYC, Intel Xeon)."]}